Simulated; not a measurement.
{"formula": "V4AlC3", "space_group": "P6_3/mmc", "property": "optical response and colour of a metal", "method": {"name": "r²SCAN", "program": "dft", "known_error": "In our tests on 21 metals, its reflectance near 633 nm missed the measured one by 4 percentage points in the median, but by 19 to 28 in copper, TiN and AuAl₂, and in an earlier test by 38 in VN."}, "notes": ["The spectrum is that of independent particles, without local fields or spin–orbit coupling. The free electrons' damping isn't calculated, but taken as 0.1 eV. The transitions between bands are smeared by 0.1 eV, and their lifetimes, which would smooth peaks and dips, are left out.", "A reflectance is a flat surface's at normal incidence, and the colour is that of its mirror reflection in daylight. They and ε are means over polarisations. The film is free-standing and has that mean ε, and the sunlight is AM1.5G. The sphere is far smaller than the wavelength, and a value for a range is a mean over photon energy.", "The lowest plasmon is taken as the first energy at which ε₁ rises through zero with an ε₂ under 2, or under 5 if that zero is sharp. The strongest peak of energy loss can lie far higher. Over 8 eV ε₁ often grazes zero, so the plasmon can be many eV wide, and another zero could have counted. Its energy hasn't been tested against measurement."], "structure": {"cell": {"a": 2.907, "c": 22.715}, "sites": [["V", "4e", 0, 0, 0.1545], ["V", "4f", "1/3", "2/3", 0.0543], ["Al", "2c", "1/3", "2/3", 0.25], ["C", "2a", 0, 0, 0], ["C", "4f", "1/3", "2/3", 0.6078]], "relaxed_in": "r²SCAN", "starting_structure": "a calculated one from the Materials Project"}, "values": {"unscreened_plasma_energy_of_free_electrons_eV": 2.49, "least_unscreened_plasma_energy_over_polarisations_eV": 1.43, "polarisation_of_plasmon_and_onset": "across c", "lowest_plasmon_eV": 13.18, "interband_onset_eV": null, "reflectance_percent": {"450 nm": 52, "550 nm": 53, "633 nm": 54, "650 nm": 56}, "permittivity_at_633_nm": {"ε1": 2.1, "ε2": 23}, "interband_ε2": {"0.5 eV": 24, "0.75 eV": 20, "1 eV": 30, "1.25 eV": 42, "1.5 eV": 44, "2 eV": 22, "3 eV": 17, "5 eV": 14}, "colour_CIELAB": {"L*": 78, "a*": 1, "b*": 2, "C*": 2}, "sunlight_absorbed_by_an_opaque_piece_percent": 43, "daylight_through_a_10_nm_film_percent": 20, "width_of_hyperbolic_range_eV": 0.0, "absorption_of_a_small_sphere_in_water_um2_per_um3": {"400 to 700 nm": 12, "700 to 1350 nm": 2.9}, "mean_interband_ε2_from_800_to_2500_nm": 32}, "ground_state": {"method": "r²SCAN", "program": "dft", "energy_above_hull_meV_per_atom": 13, "magnetic_order": "none"}, "notes_on_the_results": {"notes": ["The free electrons' plasma energy is 2.49 eV (2.9 across c and 1.4 along c). The plasmon is given for light polarised across c, where the crystal conducts best. That polarisation's ε₁ first rises through zero at 0.58 eV, but with an ε₂ of 20 that is too damped to count as a plasmon. The lowest zero that is sharp, or has little loss, is the plasmon at 13.18 eV.", "Up to 8 eV, the mean ε₂ of the transitions between bands has local peaks of 45 at 1.4 eV and 15 at 5.2 eV. For light polarised across c, the ε₂ of the transitions between bands is already over 1 at 0.3 eV, the lowest energy that is looked at, so no onset is given. A clear window, in which it stays under 1 just above the plasmon, is looked for only where the plasmon lies under 5 eV.", "Between 0.5 and 5 eV, a small sphere of it in water absorbs with its most prominent peak at 4.56 eV, where its cross-section for each volume is 36 μm² per μm³ and ε is 0.60 + 11i for the polarisation that absorbs most. The sphere's plasmon needs ε₁ near −3.5 and a small ε₂.", "From 1.63 eV to 1.92 eV, ε₁ is negative for one polarisation and positive for another, and that is the widest of several such stretches. But to count as hyperbolic it has to be larger in size than ε₂ in both, and no such range is 0.05 eV wide. Within that stretch it comes nearest at 1.84 eV, where ε is −2.5 + 27i across c and 3.6 + 27i along c."]}, "run_times": {"this_property": ["r²SCAN single point with independent-particle optics (16 atoms, 450 k-points, 96 empty bands): 26 min on 4 vCPUs (AMD EPYC)."]}}